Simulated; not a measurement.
{"formula": "Nb2RuAu", "space_group": "I4/mmm", "property": "Bader charges", "method": {"name": "r²SCAN, with Bader's analysis of the density", "program": "our DFT code", "known_error": "In our tests on over 100 crystals, our DFT code's and VASP's mean charges of an element differed by 0.01 e in the median, and by about 0.3 e at most, in perchlorates, where our DFT code's match a calculation with all the electrons."}, "notes": ["A Bader charge is not an oxidation state: in a salt it's usually smaller, and in an alloy it also counts how the atoms share the space.", "Our own script averages the atoms' charges, and gives any maximum of the density on a bond between two like atoms of a non-metal or metalloid to those atoms.", "Electrons between the atoms, as in an electride, count as an atom's unless the density has a maximum there.", "The values leave out spin–orbit coupling."], "structure": {"cell": {"a": 4.037, "c": 8.017}, "sites": [["Nb", "4d", 0, 0.5, 0.25], ["Ru", "2a", 0, 0, 0], ["Au", "2b", 0, 0, 0.5]], "relaxed_in": "r²SCAN", "starting_structure": "a calculated one from the Alexandria database"}, "values": {"mean_charges_e": {"Nb": 1.01, "Ru": -0.77, "Au": -1.26}, "mean_basin_volumes_Å3": {"Nb": 13.9, "Ru": 17.8, "Au": 19.8}}, "ground_state": {"method": "r²SCAN", "program": "our DFT code", "energy_above_hull_meV_per_atom": 48, "magnetic_order": "none"}, "run_times": {"this_property": ["Our DFT code, r²SCAN single point with Bader charges (4 atoms, 3,456 k-points): 10 s on 4 vCPUs (AMD EPYC)."]}}